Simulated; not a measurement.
{"formula": "Hf3SiO8", "space_group": "P-43m", "property": "Seebeck coefficient against doping and temperature", "of": {"carriers": "holes"}, "method": {"name": "Boltzmann equation at a constant relaxation time, on HSE06's bands with spin–orbit coupling, as our own script fitted them to its levels and r²SCAN's", "program": "The DFT code and BoltzTraP2 26.3.1"}, "notes": ["BoltzTraP2 interpolated the bands from 65 k-points that symmetry leaves distinct, and misses further points near the edges by about 1 meV.", "Each mass is that of one parabolic band with as many holes and the same conductivity or Seebeck coefficient.", "While one sign of carrier conducts, the coefficient depends on how the relaxation time changes with energy, and not on its length. The second set of values has scattering in proportion to the density of states, which in doped crystals missed measurements by more, nearly always falling short, and sometimes had the wrong sign.", "Doping only moves the Fermi level in the static crystal's bands, which is crude at 10²¹ per cm³. Phonon drag and polarons are left out, and whether the crystal can be so doped or so heated isn't calculated.", "The remaining notes are on the crystal's structure and ground state.", "The gap in r²SCAN is typically 20 to 30% too narrow, by our tests."], "caution": "Some of these results are doubtful; see the notes after them.", "structure": {"cell": {"a": 4.998}, "sites": [["Hf", "3c", 0, 0.5, 0.5], ["Si", "1a", 0, 0, 0], ["O", "4e", 0.193, 0.193, 0.193], ["O", "4e", 0.6957, 0.6957, 0.6957]], "relaxed_in": "r²SCAN", "starting_structure": "a calculated one from the Alexandria database"}, "values": {"net_doping_per_cm3": [1e+18, 1e+19, 1e+20, 1e+21], "seebeck_coefficient_microvolt_per_K": {"300 K": [854, 655, 457, 260], "600 K": [898, 700, 501, 302], "900 K": [913, 715, 517, 317]}, "seebeck_coefficient_with_scattering_by_density_of_states_microvolt_per_K": {"300 K": [857, 659, 461, 271], "600 K": [924, 726, 528, 329], "900 K": [942, 744, 546, 346]}, "conductivity_over_relaxation_time_1e18_per_ohm_m_s": {"300 K": [0.0053, 0.053, 0.53, 5.2], "600 K": [0.0049, 0.049, 0.49, 4.8], "900 K": [0.0046, 0.046, 0.46, 4.6]}, "fermi_level_below_the_valence_band_top_eV": {"300 K": [-0.2, -0.14, -0.08, -0.02], "600 K": [-0.44, -0.32, -0.2, -0.08], "900 K": [-0.69, -0.51, -0.33, -0.15]}, "conductivity_mass_in_electron_masses": {"300 K": [5.3, 5.3, 5.4, 5.4], "600 K": [5.8, 5.8, 5.8, 5.8], "900 K": [6.1, 6.1, 6.1, 6.2]}, "seebeck_mass_in_electron_masses": {"300 K": [16, 16, 16, 16], "600 K": [11, 11, 11, 11], "900 K": [8.6, 8.6, 8.6, 8.4]}, "highest_power_factor_over_relaxation_time_1e10_W_per_m_K2_s": {"300 K": 35, "600 K": 44, "900 K": 46}, "doping_at_that_power_factor_per_cm3": {"300 K": 1e+21, "600 K": 1e+21, "900 K": 1e+21}, "seebeck_coefficient_at_that_power_factor_microvolt_per_K": {"300 K": 260, "600 K": 302, "900 K": 317}, "gap_of_these_bands_eV": 6.03}, "ground_state": {"method": "r²SCAN", "program": "dft", "energy_above_hull_meV_per_atom": 69, "magnetic_order": "none"}, "notes_on_the_results": {"notes": ["The holes are so heavy that they may hop rather than move in bands, which the calculation assumes.", "The bands are r²SCAN's, corrected by a fit to HSE06's own levels at 36 k-points. Near the edges the fit misses a point that is left out of it by about 2 meV, on average.", "The bands have a gap of 6.03 eV, against a gap of 4.80 eV in r²SCAN with spin–orbit coupling.", "Within 0.3 eV of their top, the valence bands have maxima at X (3 valleys, shared by 2 bands) and at Γ (one valley, 0.05 eV lower). Valleys with a barrier of under 15 meV between them count as one.", "The highest power factor is sought among the dopings of 10¹⁷ to 10²¹ per cm³ that give the coefficient the carriers' own sign, and leave the Fermi level within 0.5 eV of the gap. At 300, 600 and 900 K it is still rising at one of those limits."], "on_the_method": {"known_error": "In our only tests with gaps over 1 eV in r²SCAN, on three oxides and TiCoSb, whose gaps reach 2.2 eV, it fell short of all 14 measured coefficients, typically by a third."}}, "run_times": {"this_property": ["r²SCAN+SOC single point with band energies, 2 runs (12 atoms, 5×5×5 k-mesh): 13 s (bands at 28 k-points) and 29 s (bands at 80 k-points) on 16 vCPUs (AMD EPYC).", "r²SCAN+SOC single point with band energies (12 atoms, 5×5×5 k-mesh, bands at 6 k-points): 11 s on 4 vCPUs (AMD EPYC).", "Gaussian-process model of a hybrid's correction to the bands, 3 runs: 1 to 2 s each on 4 vCPUs (AMD EPYC), summing to 5 s.", "HSE06+SOC single point with band energies, 2 runs (12 atoms, 32 k-points, light settings): 2.3 min (bands at 12 k-points) and 2.6 min (bands at 18 k-points) on 16 vCPUs (AMD EPYC).", "BoltzTraP2, band interpolation and Boltzmann transport (12 atoms, 18 bands, 65 irreducible k-points): 9 s on 4 vCPUs (AMD EPYC).", "BoltzTraP2, band interpolation and search for valleys (12 atoms, 18 bands, 65 irreducible k-points): 3 s on 4 vCPUs (AMD EPYC).", "Together these used 92 vCPU-minutes."]}}